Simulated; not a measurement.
{"formula": "LaTiO3", "space_group": "Pm-3m", "property": "surface energy and work function", "of": {"face": "(2 1 0)", "termination": "half a plane of TiO2, with LaO at 0.88 Å beneath it as cut"}, "method": {"name": "r²SCAN on a slab", "program": "dft", "known_error": "In our r²SCAN tests, work functions were 0.2 eV too low on average and up to 0.7 (37 faces of 16 crystals), and five elements' mean surface energies within 21% of measurement; compounds' are untested."}, "notes": ["The surface stress is rough: in our test on one face of a metal, it went from 0.8 to 1.9 N/m with the mesh and the thickness.", "The cut leaves half of one plane on each side, and a face that ends in a whole plane can have very different values.", "The cut breaks 28.9 La–O (2.78 Å) and 11.6 Ti–O (1.97 Å) bonds per nm², for the two new faces together.", "The slab's atoms weren't shaken in DFT, so any distortion that orders the orbitals at the face may have been missed. In our tests with a U on six faces whose ions have a choice of orbitals, shaking lowered two surface energies, by 12 and 23%.", "The slab is bare and stoichiometric. A learned potential (PET-OMat) chose its cut and starting positions, from which r²SCAN relaxed it, with its middle held. A reconstruction may have been missed, and no other thickness was tried.", "The remaining notes are on the crystal's structure and ground state.", "A real form can lie above another if it is made at high pressure or temperature. DFT can also misrank two forms, as r²SCAN puts rutile above anatase, and hcp Co above bcc."], "caution": "Some of these results are doubtful; see the notes after them.", "values": {"surface_energy_J_per_m2": 1.44, "work_function_eV": 3.35, "tensile_surface_stress_averaged_over_directions_N_per_m": 0.5, "outer_atoms_move_out_from_slab_middle_A": {"O": {"least": -0.29, "greatest": -0.07}, "Ti": -0.18}}, "structure": {"cell": {"a": 3.933}, "sites": [["La", "1a", 0, 0, 0], ["Ti", "1b", 0.5, 0.5, 0.5], ["O", "3c", 0, 0.5, 0.5]], "relaxed_in": "r²SCAN", "starting_structure": "a calculated one from the Materials Project", "slab": {"atoms": 60, "thickness_A": 10.6, "surface_cell": {"a": 7.87, "b": 8.8, "gamma": 90.0}}}, "ground_state": {"method": "r²SCAN", "program": "dft", "energy_above_hull_meV_per_atom": 42, "magnetic_order": "none"}, "notes_on_the_results": {"notes": ["Relaxed in a learned potential, the crystal itself gains a little by distorting, which may have lowered this surface energy by up to 0.08 J/m².", "In r²SCAN+U (U = 1.4 eV on Ti) the crystal is a metal. Here it's relaxed and cut without the U, which our slabs keep only for closed shells, or for magnets with a clear gap. The slab's d or f electrons may still have settled in other orbitals than the crystal's, which isn't checked directly.", "Another cut of this face gives 1.36 J/m², as the mean of its two sides.", "Another cut of this face gives 1.34 J/m², as the mean of its two sides.", "The remaining notes are on the crystal's structure and ground state.", "The crystal lies 42 meV per atom above another structure of this formula, a measured one (COD 1532652) in space group Pnma."]}, "run_times": {"this_property": ["The learned potential PET-OMat, first guess at the structure, which DFT may not use (5 atoms): 9 s on 4 vCPUs (Intel Xeon).", "The learned potential PET-OMat, screening and relaxations of candidate slabs, 4 runs (at most 112 atoms): from 70 s (1 face) to 4.2 min (7 faces) on 16 vCPUs, summing to 8.9 min.", "r²SCAN relaxation in a fixed cell, 7 runs (cell with vacuum): from 94 s (30 atoms, 50 k-points, 9 steps) to 3.2 min (35 atoms, 42 k-points, 14 steps) on 16 vCPUs (AMD EPYC), summing to 15 min.", "r²SCAN single point, 9 runs: from 46 s (10 atoms, 1,855 k-points) to 2.0 min (90 atoms, 35 k-points, cell with vacuum) on 16 vCPUs (AMD EPYC), summing to 12 min.", "r²SCAN single point, 3 runs (5 atoms): from 31 s (3,710 k-points) to 45 s (3,280 k-points) on 4 vCPUs (AMD EPYC), summing to 1.9 min.", "Together these used 9.8 vCPU-hours.", "These runs were for 7 cuts of its faces together."]}}